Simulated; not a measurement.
{"formula": "Na2UNp2S6", "space_group": "C2/m", "property": "relaxed structure and formation energy", "method": {"name": "r²SCAN+rVV10", "program": "dft", "known_error": "On compounds of Pa to Cm in our tests, with or without rVV10, it missed over 50 measured formation enthalpies by 0.07 to 0.08 eV per atom and 147 volumes by 2.2% on average."}, "notes": ["A learned potential took the relaxation's first steps, and DFT finished it. No distortion of lower symmetry was looked for, except any that an order of spins or orbitals brings, so the crystal may be unstable against one.", "The values with spin–orbit coupling rest on a further run, with no atom moved and the spins started along c. All the others leave it out. With Pa to Cm we haven't tested the coupling's effect on the formation energy against measurement, and it can differ much between functionals and between programs.", "The hull is built from a list of measured and predicted phases of these elements, in the same method. Most of those were relaxed by a learned potential and then loosely by DFT, which in a few left the potential's cell as it was.", "In our tests the cohesive energies of Th to Cm missed by up to 1 eV per atom.", "A label such as S1 counts that element's sites, in the structure's order.", "The formation energy is relative to bcc Na, α-U, α-Np and orthorhombic S₈.", "Our list of phases has no other structure of this formula, so none was compared.", "A partly filled 5f shell has several states in r²SCAN, and a calculation can end in one that is up to 0.1 eV per atom above the lowest, with another gap and another ranking of the magnetic orders.", "The moments on uranium and neptunium are the spins alone, without the orbital moment, which opposes the spin and is usually as large or larger. The real moments on uranium and neptunium, and their order, may be quite different, or they may vanish.", "Uranium and neptunium have no stable isotopes, so this crystal is radioactive.", "r²SCAN+rVV10 can choose the wrong magnetic order, or give one to a crystal that really has none."], "caution": "Some of these results are doubtful; see the notes after them.", "structure": {"cell": {"a": 7.077, "b": 12.135, "c": 6.895, "beta": 109.8}, "sites": [["Na", "4g", 0, 0.1689, 0], ["U", "2c", 0, 0, 0.5], ["Np", "4h", 0, 0.3359, 0.5], ["S", "4i", 0.2468, 0, 0.2696], ["S", "8j", 0.2366, 0.1652, 0.7268]], "relaxed_in": "r²SCAN+rVV10", "before_relaxation": {"source": "a calculated one from the Alexandria database", "space_group": "C2/m", "cell": {"a": 6.945, "b": 11.999, "c": 7.078, "beta": 108.97}, "sites": [["Na", "4g", 0, 0.1679, 0], ["U", "2c", 0, 0, 0.5], ["Np", "4h", 0, 0.335, 0.5], ["S", "4i", 0.2522, 0, 0.2793], ["S", "8j", 0.2354, 0.1668, 0.7186]]}}, "values": {"formation_energy_eV_per_atom": -1.839, "energy_above_hull_meV_per_atom": 57, "cohesive_energy_eV_per_atom": 5.16, "band_gap_eV": 0.2, "gap_is_direct": false, "least_direct_gap_eV": 0.44, "density_g_per_cm3": 5.66, "volume_Å3_per_atom": 25.33, "magnetic_order": "ferromagnetic", "kind_of_order_is_decided_in_this_method": false, "net_moment_μB_per_formula_unit": 10.0, "formation_energy_with_spin_orbit_eV_per_atom": -1.809, "band_gap_with_spin_orbit_eV": 0.18, "dimensions_of_bonding": 3, "is_polar": false, "nearest_neighbours_Å": {"U–S": 2.73, "Np–S": 2.79, "Na–S": 2.91}, "neighbours": {"Na": "6 S (2 at 2.91, 2 at 2.92 and 2 at 2.95 Å) [NaS₆ octahedron, angles 86 to 94°]", "U": "6 S (2 at 2.73 and 4 at 2.74 Å) [US₆ octahedron, angles 86 to 94°]", "Np": "6 S (4 at 2.79 and 2 at 2.81 Å) [NpS₆ octahedron, angles 84 to 96°]", "S1": "1 U at 2.73 Å, 2 Np at 2.79 Å and 2 Na at 2.92 Å", "S2": "1 U at 2.74 Å, 2 Np at 2.79 and 2.81 Å and 2 Na at 2.91 and 2.95 Å"}, "shortest_distances_of_other_pairs_Å": {"Np–Np": 3.98, "Na–Np": 4.0}, "lowest_mixture_of_other_formulas": [{"formula": "Na2US3", "space_group": "C2/m", "share_of_atoms": 0.545, "formation_energy_eV_per_atom": -1.694, "structure_is_from": "the Materials Project"}, {"formula": "Np2S3", "space_group": "Pnma", "share_of_atoms": 0.455, "formation_energy_eV_per_atom": -2.137, "structure_is_from": "the Materials Project"}], "energy_above_that_mixture_meV_per_atom": 57}, "notes_on_the_results": {"notes": ["Through its 6 S, Na shares edges with 3 Na, 2 U and 4 Np, and corners with 2 U and 4 Np. Through its 6 S, U shares edges with 4 Na and 6 Np, and corners with 4 Na. Through its 6 S, Np shares edges with 4 Na, 3 U and 3 Np, and corners with 4 Na.", "The magnetic order is undecided, since an order that lay near or below parallel spins in rougher runs has no final run on this structure.", "The band gap is indirect, from Γ to the zone-boundary point k = (0, 1, 0.5). Both edges of the gap belong to the majority spin. The least direct gap within one spin lies at the zone-boundary point k = (0, 1, 0.5). r²SCAN puts the filled 5f levels of uranium and neptunium too high and the empty ones too low, so the real gap may be much wider than r²SCAN's. Here k is in the reciprocal axes of the conventional cell.", "Spin–orbit coupling changes the gap by at most a third, and on average narrows the direct gaps by under a third of the least one, so the bands are taken not to be inverted by it."]}, "run_times": {"relaxation_and_ground_state": ["The learned potential PET-OMat, first guess at the structure, which DFT may not use (11 atoms): 8 s on 4 vCPUs (AMD EPYC).", "r²SCAN+rVV10 single point (11 atoms, 32 k-points, spin-polarised): 2.5 min on 4 vCPUs (Intel Xeon).", "r²SCAN+rVV10 single point, 27 runs (spin-polarised): from 65 s (11 atoms, 150 k-points, light settings) to 68 min (22 atoms, 84 k-points) on 16 vCPUs (Intel Xeon), summing to 3.4 h.", "r²SCAN+rVV10 relaxation, 2 runs (11 atoms, spin-polarised, 7 steps): 6.9 min (80 k-points) and 7.7 min (160 k-points) on 16 vCPUs (Intel Xeon).", "r²SCAN+rVV10 relaxation, 2 runs (22 atoms, 32 k-points, spin-polarised): 17 min (6 steps) and 27 min (5 steps) on 32 vCPUs (Intel Xeon).", "r²SCAN+rVV10 single point, with its SCF unconverged (22 atoms, 72 k-points, spin-polarised, light settings): 7.7 min on 16 vCPUs (Intel Xeon).", "r²SCAN+rVV10 relaxation, with its SCF unconverged, 2 runs (22 atoms, 32 k-points, spin-polarised): 5.0 to 5.1 min each on 16 vCPUs (Intel Xeon).", "r²SCAN+rVV10 single point with band energies, 3 runs (11 atoms, spin-polarised): from 6.8 min (48 k-points, bands at 17 k-points) to 15 min (180 k-points, bands at 30 k-points) on 16 vCPUs (Intel Xeon), summing to 33 min.", "r²SCAN+rVV10+SOC single point with band energies, 2 runs (11 atoms, 48 k-points): 49 min (bands at 17 k-points) and 53 min (with a search for the band edges over many further k-points) on 16 vCPUs (Intel Xeon).", "Together these used 122 vCPU-hours."]}}